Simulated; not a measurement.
{"formula": "LaGe3", "space_group": "R-3m", "property": "Bader charges", "method": {"name": "r²SCAN, with Bader's analysis of the density", "program": "our DFT code", "known_error": "In our tests on over 100 crystals, our DFT code's and VASP's mean charges of an element differed by 0.01 e in the median, and by about 0.3 e at most, in perchlorates, where our DFT code's match a calculation with all the electrons."}, "notes": ["A Bader charge is not an oxidation state: in a salt it's usually smaller, and in an alloy it also counts how the atoms share the space.", "Our own script averages the atoms' charges, and gives any maximum of the density on a bond between two like atoms of a non-metal or metalloid to those atoms.", "Electrons between the atoms, as in an electride, count as an atom's unless the density has a maximum there."], "caution": "The crystal's structure or ground state is in some doubt; see the notes after the results.", "structure": {"cell": {"a": 6.425, "c": 22.12}, "sites": [["La", "3a", 0, 0, 0], ["La", "6c", 0, 0, 0.2167], ["Ge", "9e", 0.5, 0, 0], ["Ge", "18h", 0.1361, 0.8639, 0.5575]], "relaxed_in": "r²SCAN", "starting_structure": "a calculated one from the Open Quantum Materials Database"}, "values": {"mean_charges_e": {"La": 1.46, "Ge": -0.49}, "mean_basin_volumes_Å3": {"La": 21.9, "Ge": 22.0}}, "ground_state": {"method": "r²SCAN", "program": "our DFT code", "energy_above_hull_meV_per_atom": 101, "magnetic_order": "none"}, "notes_on_the_results": {"notes": ["The remaining notes are on the crystal's structure and ground state.", "Another structure of this formula, one built by analogy in space group Cmcm, lies 22 meV per atom below the crystal."]}, "run_times": {"this_property": ["Our DFT code, r²SCAN single point with Bader charges (12 atoms, 432 k-points): 31 s on 4 vCPUs (AMD EPYC)."]}}